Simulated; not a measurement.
{"formula": "Rb2SiF6", "space_group": "Fm-3m", "property": "large polarons", "method": {"name": "r²SCAN, by Fröhlich's model and Feynman's solution of it, from the band masses, the Born charges and the vibrations at Γ", "program": "dft", "known_error": "In our tests on six simple semiconductors and halides, the electrons' coupling lay within 20% of the value that follows from measurements in five (listed by Devreese, arXiv:cond-mat/0004497) and was half of it in CuCl (whose measured phonon we took from memory), and holes, edges of d or f bands and compounds of Pb, Bi or Po weren't tested."}, "notes": ["Masses are in electron masses, at the polar phonons' energy from each band edge, and α is the Fröhlich coupling. The model leaves out short-range forces, which can trap a carrier whatever its α.", "The remaining notes are on the crystal's structure and ground state.", "The gap of a halide in r²SCAN is typically 25 to 35% too narrow, by our tests."], "caution": "Some of these results are doubtful; see the notes after them.", "structure": {"cell": {"a": 8.406}, "sites": [["Rb", "8c", 0.25, 0.25, 0.25], ["Si", "4a", 0, 0, 0], ["F", "24e", 0.202, 0, 0]], "relaxed_in": "r²SCAN", "starting_structure": "a calculated one from the Materials Project"}, "values": {"electron_frohlich_coupling": 5.11, "electron_polaron_binding_meV": 179, "electron_polaron_mass_m_e": 2.2, "hole_frohlich_coupling": 25.1, "hole_polaron_binding_meV": null, "hole_polaron_mass_m_e": null, "mean_longitudinal_polar_phonon_meV": 32}, "ground_state": {"method": "r²SCAN", "program": "dft", "energy_above_hull_meV_per_atom": 0, "magnetic_order": "none"}, "notes_on_the_results": {"notes": ["ε∞ is 1.88 and ε₀ is 4.69, and 1/ε∞ − 1/ε₀, as a mean over directions, is 0.318. The longitudinal polar modes that screen most lie between 19 and 98 meV. One mean stands for them only roughly.", "Electrons, at Γ: the conductivity mass is 0.54, and α uses ⟨√m⟩² = 0.54. Summed over the polar modes, α is 5.11, and with a mean phonon of 32 meV the length √(ħ/2mω) is 14.8 Å. The polaron is bound by 179 meV, and its mass is 2.2.", "Holes, at Γ: the conductivity mass is 12, and α uses ⟨√m⟩² = 13, over 3 bands. Summed over the polar modes, α is 25.12, and with a mean phonon of 32 meV the length √(ħ/2mω) is 3.0 Å. The polaron is bound by 2260 meV, and its mass is 110000. The bands' mixing, which is left out, would make the polaron heavier. By direction and band, the masses run from about 7.0 to 71 or more, so one mass stands for them only roughly. The polaron's binding and mass count as no value, since so strongly coupled a carrier may well trap itself and hop, which a large polaron's model doesn't describe."]}, "run_times": {"this_property": ["r²SCAN DFPT Γ-point phonons, permittivity and Born charges with their ground state (9 atoms, 4×4×4 k-mesh, further k-points of its own for the field's response): 31 s on 4 vCPUs (AMD EPYC).", "r²SCAN single point with band energies (9 atoms, 4×4×4 k-mesh, bands at 49 k-points): 8 s on 4 vCPUs (AMD EPYC).", "Together these used 2.6 vCPU-minutes."]}}